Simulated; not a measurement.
{"formula": "CeTe", "space_group": "Fm-3m", "property": "magnetic moments under pressure", "method": {"name": "r²SCAN+rVV10, from cells of slightly less and more volume with the shape and atoms relaxed, at 0 K", "program": "dft", "known_error": "In our tests of r²SCAN on three strongly magnetic metals, the net moment's fall with pressure was within 12% of the measured one in two of them, but three times too small in YFe₂, and in 29 crystals whose d ln m/d ln V was 1 or more, another meta-GGA found no magnetic order in half, and typically differed by a factor of two in the rest."}, "notes": ["The values leave out spin–orbit coupling.", "The remaining notes are on the crystal's structure and ground state.", "r²SCAN leaves the 4f electron of trivalent Ce at the Fermi level, which can make an insulator a metal. A partly filled 4f shell has several states in r²SCAN, and a calculation can end in one that is up to 0.1 eV per atom above the lowest.", "r²SCAN+rVV10 can give a metal moments that are too large, or that the real one lacks, and can choose the wrong order."], "caution": "Some of these results are doubtful; see the notes after them.", "structure": {"cell": {"a": 6.407}, "sites": [["Ce", "4a", 0, 0, 0], ["Te", "4b", 0.5, 0.5, 0.5]], "relaxed_in": "r²SCAN+rVV10", "starting_structure": "a measured one from the Crystallography Open Database"}, "values": {"log_moment_slope_with_log_volume": null, "hydrostatic_bulk_modulus_GPa": null}, "measured": ["The measured bulk modulus is 58 GPa (quoted by Vaitheeswaran et al., arXiv:cond-mat/0701778, 2007).", "Crystals usually soften as they warm, so a modulus that is measured at room temperature tends to lie below the true one at 0 K."], "ground_state": {"method": "r²SCAN+rVV10", "program": "dft", "energy_above_hull_meV_per_atom": 0, "magnetic_order": "ferromagnetic"}, "notes_on_the_results": {"notes": ["Under pressure the energy jumps in a strained cell, as it does where the electrons end in another state, so no slope is given.", "Its elastic constants didn't settle whether the structure is mechanically stable, and these results are for it with its symmetry kept.", "The remaining notes are on the crystal's structure and ground state.", "A distortion to a lower symmetry strains the crystal by up to 0.3%, which is averaged out in the structure that is given.", "Spin–orbit coupling takes the ground state's density of states at the Fermi level from 1.01 to 1.99 per eV per atom. So large a change may come from a sharp peak, and is then unreliable."]}, "run_times": {"this_property": ["r²SCAN+rVV10 relaxation in a fixed cell, 4 runs (2 atoms, 15×15×15 k-mesh, spin-polarised, 1 step): 32 to 78 s each on 16 vCPUs (AMD EPYC), summing to 3.0 min."]}}